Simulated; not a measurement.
{"formula": "CuFeO2", "space_group": "R-3m", "property": "the optical frequencies, with the atoms that move in each", "method": {"name": "lattice dynamics at Γ, starting from the crystal as relaxed in optB88-vdW", "program": "VASP 6.6.1", "run_in": "optB88-vdW", "as_run": ["VASP calculated the vibrations at Γ from displacements in optB88-vdW, for the relaxed crystal, in its magnetic order."], "in_general": "The harmonic frequencies at the zone centre of the primitive cell are calculated in the ground state's own method and magnetic order, for a metal or an insulator. They leave out the longitudinal shift, anharmonicity and the rest of the zone, so they can't show that a crystal is stable. Against 15 or more crystals' measurements, r²SCAN's and HSE06's highest frequency was typically 2 or 3% off, more if soft. Our DFT code gives the force constants, or VASP the forces on displaced atoms, from which our own scripts take them. The scripts impose the crystal's symmetry and the acoustic sum rule, and find the modes.", "caveats": ["The ground state's runs didn't search the filling of the open d or f shell, so a state of lower energy, perhaps with a gap, may have been missed."]}, "notes": ["VASP calculated the vibrations at Γ from displacements in optB88-vdW, for the relaxed crystal, in its magnetic order."], "structure": {"cell": {"a": 2.828, "c": 17.376}, "sites": [["Cu", "3a", 0, 0, 0], ["Fe", "3b", 0, 0, 0.5], ["O", "6c", 0, 0, 0.1075]], "relaxed_in": "optB88-vdW", "starting_structure": "a measured one from the Crystallography Open Database"}, "values": {"lowest_optical_vibration_at_Γ_in_cm⁻¹": 135, "highest_vibration_at_Γ_without_the_longitudinal_shift_in_cm⁻¹": 664}, "notes_on_the_results": {"notes": ["Optical vibrations at Γ in cm⁻¹, each with the element that has the largest share of its kinetic energy: 135 (×2, 58% Cu), 360 (51% Cu), 427 (×2, 100% O), 561 (×2, 68% O), 626 (100% O), 664 (78% O).", "Each element's frequency in cm⁻¹, if one of its atoms moved in every primitive cell, all in step, with the other atoms held, as a root mean square over sites and directions: Cu 200, Fe 335 and O 506. That leaves out the forces between an atom and its own copies, the nearest 2.8 Å away, so an atom that moved alone could be far faster. The root mean square of all the frequencies at Γ, with the three acoustic ones as zero, is 407 cm⁻¹."]}, "run_times": {"this_calculation": ["VASP, optB88-vdW forces in one displaced cell for Γ phonons, 4 runs (4 atoms, 6,125 k-points, spin-polarised): 14 to 22 min each on 16 vCPUs, summing to 73 min."]}}